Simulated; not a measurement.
{"material": "amorphous Ti₈₈Nb₁₂ oxide", "family": "amorphous high-κ oxides", "design": {"base": "Ti", "second": "Nb", "second_percent": 12, "third": null, "third_percent": 0, "fourth": null, "fourth_percent": 0, "nitrogen": 0}, "nominal_atomic_percent": {"Nb": 3.92, "O": 67.32, "Ti": 28.76}, "method": "One cell of this glass, which learned potentials quenched from the melt and DFT then relaxed. One cell's values scatter about the glass's. Springs kept the hot anions from pairing. So fast a quench leaves more disorder than a real glass has, and the composition may really crystallise or unmix. VASP then calculated the cells in r²SCAN+rVV10 at one k-point, without spin. A cell counts as relaxed if no force is over 0.15 eV/Å. A learned potential proposes how the ions follow a strain or a field, and directions in which it slides are pinned. That can leave one cell's modulus a fifth too high. The moduli are Voigt's averages, an upper bound. Neighbours are counted within 1.32 times the cation's usual distance to its three nearest anions, and their means are over the cations. The mean bond length averages each kind of bond's median. The formation energy is from the elements' crystals and molecules, whose runs had their own cutoff and k-meshes, with no correction. The electrons' responses are plain r²SCAN's. The spectrum is of independent electrons on a finer mesh, with the empty bands raised by HSE06's shift. Tauc's line is fitted where α is 30,000 to 200,000 per cm, and no gap is given where it ends well below the cells' lowest transitions. The index is at 633 nm, from ε∞ in a finite field, with that spectrum's dispersion.", "check_against_measurements": {"summary": "Against measurements on dense films and bulk glasses of oxides and oxynitrides, this method's mean error, and its root-mean-square error in a change, were: density 1% low and 5% (45 cases); Young's modulus 18% low and 21% (29 cases); index 1% high and 3% (34 cases); dielectric constant κ 3% low and 37% (76 cases); Tauc gap 13% low and 23% (31 cases, and 1 with no value). Over amorphous materials of all sorts, they were 1% high and 2% for 50 bond lengths, and 1% high and 13% for 53 coordination numbers. No formation energy or thermal conductivity was compared.", "properties": {"density": {"bar": "met", "least_change_taken_as_resolved": "12%"}, "Young's modulus": {"bar": "missed, with an error in a change of 21% (23% among films), against a bar of 11% and 64% for predicting no change", "least_change_taken_as_resolved": "26%"}, "refractive index": {"bar": "missed, with an error in a change of 4.1% among films, against a bar of 3.5% and 19% for predicting no change", "least_change_taken_as_resolved": "7%"}, "dielectric constant κ": {"bar": "missed, with an error in a change of 37% (45% among films), against a bar of 15% and 90% for predicting no change", "least_change_taken_as_resolved": "57%"}, "Tauc gap": {"bar": "missed, with an error in a change of 23%, against a bar of 9% and 39% for predicting no change", "least_change_taken_as_resolved": "26%"}, "mean bond length": {"bar": "missed, with an error in a change of 2.7% among films, against a bar of 2% and 22% for predicting no change", "least_change_taken_as_resolved": "4%"}, "mean coordination number": {"bar": "missed, with an error in a change of 13% (15% among films), against a bar of 10% and 69% for predicting no change", "least_change_taken_as_resolved": "17%"}}}, "atoms_in_the_cell": {"Nb": 4, "O": 68, "Ti": 29}, "density_g_per_cm3": 3.961, "youngs_modulus_gpa": 104.801, "mean_coordination": 5.455, "mean_bond_length_angstrom": 1.927, "formation_energy_ev_per_atom": -3.23, "bulk_modulus_gpa": 81.855, "shear_modulus_gpa": 40.728, "failures": [], "structure_from_the_learned_potential": {"cubic_cell_side_angstrom": 10.601, "positions_angstrom": {"Nb": [[8.963, 4.607, 7.12], [2.975, 0.898, 3.122], [4.273, 4.701, 3.384], [7.152, 3.578, 1.269]], "O": [[2.535, 5.407, 3.978], [9.975, 6.149, 7.03], [1.177, 0.593, 4.223], [3.15, 4.334, 10.399], [7.949, 4.064, 5.677], [6.752, 1.58, 5.191], [0.397, 0.677, 9.149], [6.524, 10.379, 7.32], [4.772, 8.344, 8.047], [2.561, 10.149, 8.403], [5.44, 8.549, 1.854], [6.838, 2.461, 8.106], [7.712, 4.337, 3.156], [4.934, 5.579, 8.004], [10.361, 9.082, 3.25], [6.562, 7.284, 6.354], [2.772, 1.708, 10.363], [7.292, 1.983, 0.1], [2.024, 2.5, 7.855], [1.147, 4.86, 1.315], [2.882, 9.607, 3.366], [6.279, 4.276, 10.283], [9.55, 0.857, 1.079], [4.299, 0.594, 1.768], [5.48, 6.3, 3.465], [7.75, 10.126, 2.945], [4.167, 1.3, 6.864], [1.704, 7.324, 1.957], [1.105, 7.641, 10.157], [1.169, 5.284, 9.11], [8.769, 9.589, 5.762], [10.382, 3.316, 6.594], [2.704, 4.832, 6.708], [4.615, 3.904, 5.03], [3.882, 6.074, 1.544], [7.867, 7.431, 4.03], [1.494, 1.698, 1.928], [9.475, 6.219, 9.788], [0.606, 2.872, 10.32], [1.955, 7.314, 7.526], [7.467, 6.345, 1.452], [6.117, 7.118, 10.187], [7.259, 2.031, 2.522], [3.373, 6.585, 9.556], [1.577, 9.477, 6.041], [8.981, 4.143, 0.948], [3.651, 8.969, 10.533], [10.066, 5.247, 4.017], [1.139, 9.872, 0.946], [5.516, 4.066, 2.064], [1.143, 7.303, 4.655], [7.394, 5.291, 8.047], [9.104, 8.597, 0.501], [10.244, 8.743, 8.022], [4.239, 3.301, 8.301], [4.101, 1.318, 4.476], [9.958, 6.737, 2.106], [9.48, 2.17, 4.228], [3.968, 7.258, 5.469], [3.242, 3.253, 2.52], [6.808, 10.164, 0.22], [8.506, 0.203, 8.709], [7.741, 8.022, 8.606], [4.996, 0.59, 9.489], [1.983, 2.841, 5.12], [5.622, 9.456, 4.852], [9.467, 3.655, 8.814], [0.067, 0.93, 6.77]], "Ti": [[7.811, 2.777, 4.291], [8.104, 7.308, 10.409], [3.156, 4.927, 8.579], [2.287, 3.186, 0.923], [6.075, 7.057, 8.135], [5.534, 0.449, 5.791], [2.357, 6.209, 0.499], [3.229, 8.372, 8.891], [4.972, 9.952, 0.655], [0.347, 6.931, 8.476], [8.693, 9.11, 4.028], [2.446, 6.491, 5.781], [3.452, 1.297, 8.76], [5.585, 6.862, 1.41], [6.035, 4.045, 8.56], [1.358, 9.261, 4.281], [0.361, 1.963, 5.235], [8.202, 9.493, 7.535], [8.578, 5.99, 3.086], [6.854, 0.94, 9.091], [3.394, 2.966, 6.186], [0.609, 0.908, 0.438], [0.854, 6.021, 3.2], [7.838, 0.563, 1.425], [10.269, 4.505, 10.379], [0.278, 2.344, 8.265], [0.84, 10.043, 7.603], [0.271, 8.324, 1.153], [5.713, 7.654, 4.846]]}}, "structure_relaxed_by_dft": {"cubic_cell_side_angstrom": 10.608, "positions_angstrom": {"Nb": [[8.955, 4.602, 7.133], [2.966, 0.9, 3.121], [4.293, 4.715, 3.386], [7.157, 3.563, 1.263]], "O": [[2.524, 5.391, 4.002], [9.996, 6.137, 7.042], [1.176, 0.583, 4.223], [3.137, 4.339, 10.402], [7.956, 4.071, 5.675], [6.764, 1.577, 5.18], [0.393, 0.668, 9.156], [6.498, 10.398, 7.326], [4.779, 8.344, 8.043], [2.57, 10.16, 8.399], [5.438, 8.556, 1.855], [6.837, 2.495, 8.119], [7.747, 4.336, 3.136], [4.932, 5.593, 8.035], [10.376, 9.069, 3.245], [6.591, 7.328, 6.353], [2.751, 1.709, 10.366], [7.291, 1.985, 0.089], [2.004, 2.494, 7.855], [1.144, 4.86, 1.32], [2.881, 9.607, 3.37], [6.234, 4.298, 10.33], [9.57, 0.843, 1.053], [4.276, 0.583, 1.755], [5.493, 6.292, 3.463], [7.757, 10.117, 2.927], [4.176, 1.341, 6.87], [1.716, 7.32, 1.973], [1.094, 7.619, 10.193], [1.177, 5.297, 9.146], [8.788, 9.597, 5.758], [10.365, 3.299, 6.602], [2.694, 4.841, 6.732], [4.611, 3.915, 5.052], [3.903, 6.039, 1.552], [7.867, 7.447, 4.01], [1.494, 1.703, 1.929], [9.473, 6.227, 9.781], [0.592, 2.878, 10.332], [1.979, 7.303, 7.552], [7.466, 6.376, 1.441], [6.114, 7.13, 10.176], [7.313, 2.014, 2.511], [3.377, 6.606, 9.596], [1.579, 9.461, 6.06], [8.969, 4.163, 0.924], [3.659, 8.984, 10.521], [10.058, 5.279, 4.05], [1.16, 9.874, 0.95], [5.53, 3.966, 2.15], [1.163, 7.304, 4.664], [7.388, 5.295, 8.069], [9.12, 8.597, 0.509], [10.279, 8.726, 8.053], [4.218, 3.321, 8.301], [4.139, 1.281, 4.456], [9.979, 6.714, 2.095], [9.498, 2.175, 4.229], [3.995, 7.251, 5.46], [3.22, 3.263, 2.526], [6.813, 10.166, 0.195], [8.503, 0.208, 8.682], [7.74, 8.048, 8.61], [4.991, 0.612, 9.495], [2.005, 2.807, 5.127], [5.635, 9.463, 4.864], [9.481, 3.663, 8.819], [0.06, 0.918, 6.768]], "Ti": [[7.83, 2.783, 4.281], [8.112, 7.319, 10.409], [3.134, 4.961, 8.611], [2.276, 3.2, 0.946], [6.095, 7.06, 8.127], [5.506, 0.479, 5.754], [2.352, 6.216, 0.511], [3.237, 8.381, 8.873], [4.977, 9.953, 0.652], [0.328, 6.957, 8.465], [8.705, 9.115, 4.02], [2.464, 6.502, 5.784], [3.447, 1.3, 8.769], [5.584, 6.874, 1.378], [6.012, 4.057, 8.595], [1.361, 9.277, 4.289], [0.37, 1.967, 5.251], [8.146, 9.516, 7.505], [8.589, 5.995, 3.078], [6.85, 0.945, 9.076], [3.404, 3.013, 6.221], [0.632, 0.895, 0.426], [0.861, 6.024, 3.226], [7.859, 0.545, 1.409], [10.289, 4.52, 10.389], [0.266, 2.343, 8.276], [0.841, 10.053, 7.611], [0.28, 8.326, 1.167], [5.744, 7.667, 4.83]]}}, "run_times": ["melt and quench on the learned potential PET-MAD-S 1.6 (with VASP's single points, to correct its pressure), 4 runs (101 atoms): 4,571 to 5,472 s each on 4 vCPUs (AMD EPYC, Intel Xeon).", "r²SCAN+rVV10 relaxation in VASP, 6 runs (101 atoms): 389 to 7,276 s each on 16 vCPUs (AMD EPYC, Intel Xeon).", "r²SCAN response to a field in VASP, 4 runs (101 atoms): 1,120 to 1,563 s each on 16 vCPUs (AMD EPYC, Intel Xeon).", "r²SCAN+rVV10 force constants in VASP, 4 runs (101 atoms): 713 to 2,351 s each on 16 vCPUs (AMD EPYC).", "r²SCAN+rVV10 elastic constants in VASP, 6 runs (101 atoms): 888 to 2,995 s each on 16 vCPUs (AMD EPYC, Intel Xeon).", "HSE06 levels in VASP, 4 runs (101 atoms): 236 to 355 s each on 16 vCPUs (AMD EPYC, Intel Xeon).", "r²SCAN optical spectrum in VASP, 4 runs (101 atoms): 404 to 1,074 s each on 16 vCPUs (AMD EPYC).", "melt and quench on the learned potential PET-MAD-S 1.6, 2 runs (101 atoms): 8,008 to 8,688 s each on 4 vCPUs (AMD EPYC)."]}